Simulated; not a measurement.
{"formula": "AlAsO4", "space_group": "C222_1", "property": "band gap under pressure", "method": {"name": "r²SCAN, from cells of slightly less and more volume with the shape and atoms relaxed, at 0 K", "program": "dft", "known_error": "In our tests of r²SCAN on nine mostly stiff crystals without moments, the gap's dE/d ln V was on average 1.0 eV from the measured one and its dE/dP 7 meV per GPa, though a soft crystal's error per GPa can be many times that."}, "notes": ["The remaining notes are on the crystal's structure and ground state.", "The gap in r²SCAN is typically 20 to 30% too narrow, by our tests."], "caution": "Some of these results are doubtful; see the notes after them.", "structure": {"cell": {"a": 7.155, "b": 7.163, "c": 7.096}, "sites": [["Al", "4a", 0.1836, 0, 0], ["As", "4b", 0, 0.3189, 0.25], ["O", "8c", 0.0416, 0.1904, 0.0574], ["O", "8c", 0.184, 0.4551, 0.2979]], "relaxed_in": "r²SCAN", "starting_structure": "a calculated one from the Alexandria database"}, "values": {"gap_slope_with_pressure_meV_per_GPa": 8.3, "gap_slope_with_log_volume_eV": -0.13, "least_direct_gap_slope_with_log_volume_eV": -0.13, "hydrostatic_bulk_modulus_GPa": 15.1}, "measured": ["Measured on AlAsO4 (trigonal, P3121): bulk modulus 36 GPa.", "Measured on AlAsO4 (low-quartz type, P3121): bulk modulus 36 GPa (single crystal, single-crystal X-ray diffraction in diamond-anvil cell)."], "ground_state": {"method": "r²SCAN", "program": "dft", "energy_above_hull_meV_per_atom": 12, "band_gap_eV": 4.97, "magnetic_order": "none"}, "notes_on_the_results": {"notes": ["With 2% less and more volume (steps of 0.02 in ln V), and the shape and atoms relaxed, the pressure changes by +0.31 and −0.29 GPa, which is a bulk modulus of 15.1 GPa. Each 1% of volume changes a by 0.32%, b by 0.30% and c by 0.37%.", "The r²SCAN gap changes by +1 meV when squeezed and by −4 meV when stretched, so dE/d ln V is −0.13 eV and dE/dP is 8.3 meV per GPa. The two sides differ, so that slope is rough.", "The gap stays direct, so the least direct gap has nearly the same slope.", "A slope of under 1 eV in the volume is within the method's error, so even its sign is unsure.", "The remaining notes are on the crystal's structure and ground state.", "The crystal lies 12 meV per atom above another structure of this formula, a measured one (COD 9008401) in space group P3_221."]}, "run_times": {"this_property": ["r²SCAN relaxation in a fixed cell, 6 runs (12 atoms, 216 k-points): from 5 s (2 steps) to 21 s (5 steps) on 16 vCPUs, summing to 73 s.", "r²SCAN single point with band energies, 3 runs (12 atoms, 72 k-points, bands at 40 k-points): 13 to 18 s each on 4 vCPUs (Intel Xeon), summing to 44 s.", "Together these used 22 vCPU-minutes."]}}